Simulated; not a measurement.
{"formula": "Sr6N2Po3", "space_group": "I4/mmm", "property": "spin–orbit splittings at the band edges", "method": {"name": "r²SCAN with spin–orbit coupling", "program": "dft", "known_error": "In our tests on 11 semiconductors with no atom heavier than tellurium, r²SCAN's split-off energies were typically 5% under the measured ones (in Carrier and Wei, arXiv:cond-mat/0403409), while its gaps are usually too narrow, and its spin splittings have had only one test against measurement (Sakano et al., arXiv:1205.3005)."}, "notes": ["The bands, and so the gap, were made self-consistent with spin–orbit coupling, with no atom moved.", "The crystal has an inversion, which with time reversal keeps every level twofold, so no band's spins are split.", "The remaining notes are on the crystal's structure and ground state.", "Nearly all the compounds of Po from which the hull is built are copies of like elements' compounds, so a missing competing phase is likelier than usual.", "With spin–orbit coupling a gap in r²SCAN+rVV10 is usually too narrow, so it needn't be nearer the real one than the gap without."], "caution": "The crystal's structure or ground state is in some doubt; see the notes after the results.", "structure": {"cell": {"a": 5.062, "c": 27.248}, "sites": [["Sr", "4e", 0, 0, 0.3092], ["Sr", "8g", 0, 0.5, 0.086], ["N", "4e", 0, 0, 0.3954], ["Po", "2a", 0, 0, 0], ["Po", "4e", 0, 0, 0.1801]], "relaxed_in": "r²SCAN+rVV10", "starting_structure": "a guess, made by putting other elements into another crystal's structure, with its cell estimated from like compounds, by learned potentials and a fit to DFT's volumes"}, "values": {"r²SCAN_gap_without_the_coupling_eV": 0.94, "r²SCAN_gap_with_the_coupling_eV": 0.83, "valence_top_at": "Γ", "conduction_bottom_at": "Γ", "valence_spin_splitting_meV": 0, "valence_spin_splitting_coefficient_α_eV_Å": 0, "conduction_spin_splitting_meV": 0, "conduction_spin_splitting_coefficient_α_eV_Å": 0}, "ground_state": {"method": "r²SCAN+rVV10", "program": "dft", "energy_above_hull_meV_per_atom": 0, "magnetic_order": "none"}, "notes_on_the_results": {"notes": ["Without the coupling, neither edge is a threefold level that lies clear of the other bands, so no split-off energy is given.", "The remaining notes are on the crystal's structure and ground state.", "Spin–orbit coupling narrows the gap in r²SCAN+rVV10 little, if at all. In our tests on such compounds of Pb, Bi or Po, that gap was typically 20 to 30% narrower than HSE06's, which may itself be too wide."]}, "run_times": {"this_property": ["r²SCAN single point, 2 runs (11 atoms): 8 s (25 k-points) and 36 s (128 k-points) on 4 vCPUs (Intel Xeon).", "r²SCAN single point with band energies (11 atoms, 72 k-points, bands at 56 k-points): 15 s on 16 vCPUs (Intel Xeon).", "r²SCAN single point with band energies, 2 runs (11 atoms, 72 k-points): 31 s (bands at 12 k-points) and 41 s (bands at 16 k-points) on 4 vCPUs (Intel Xeon).", "r²SCAN+SOC single point with band energies (11 atoms, 49 k-points, with a search for the band edges over many further k-points): 2.7 min on 16 vCPUs (Intel Xeon).", "Together these used 55 vCPU-minutes."]}}